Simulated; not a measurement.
{"formula": "La5Ir3Al2", "space_group": "I2_13", "property": "electric field gradients and quadrupole couplings", "method": {"name": "r²SCAN", "program": "dft", "known_error": "These runs use the DFT code's usual PAW data, as the ground state did."}, "notes": ["The gradients are for atoms at rest. Vzz is the tensor's principal value of largest size. A coupling is the size of eQVzz/h, for the isotope's tabulated quadrupole moment Q (Stone, IAEA, INDC(NDS)-0833, 2021). A site's number counts its element's sites in the structure's order.", "Spin–orbit coupling is left out, which can move the gradients at and beside Ir. In our tests it moved some heavy elements' by next to nothing, and Bi's in Bi₂Se₃ by over half.", "The gradients are those of the magnetic state, whose order, uneven filling of the orbitals or slight distortion can give a site a gradient or an asymmetry that the structure's symmetry forbids. Where it makes a site's atoms differ, the largest is given. An NQR line leaves out the hyperfine field of that order, which would split it."], "caution": "Some of these results are doubtful; see the notes after them.", "values": {"sites": {"La1": {"Vzz_1e21_V_per_m2": 1.99, "asymmetry": 0.0, "isotope": "139La", "quadrupole_coupling_size_MHz": 9.91, "highest_NQR_line_MHz": 2.12}, "La2": {"Vzz_1e21_V_per_m2": -12.4, "asymmetry": 0.86, "isotope": "139La", "quadrupole_coupling_size_MHz": 61.9, "highest_NQR_line_MHz": 12.2}, "Ir": {"Vzz_1e21_V_per_m2": 43.0, "asymmetry": 0.56, "Vzz_axis": "at 89° to its shortest bond (to Al)", "isotope": "191Ir", "quadrupole_coupling_size_MHz": 849, "highest_NQR_line_MHz": 446}, "Al": {"Vzz_1e21_V_per_m2": 2.31, "asymmetry": 0.0, "isotope": "27Al", "quadrupole_coupling_size_MHz": 8.2, "highest_NQR_line_MHz": 2.46}}}, "structure": {"cell": {"a": 10.025}, "sites": [["La", "8a", 0.1069, 0.1069, 0.1069], ["La", "12b", 0.438, 0, 0.25], ["Ir", "12b", 0.8656, 0, 0.25], ["Al", "8a", 0.2992, 0.2992, 0.2992]], "relaxed_in": "r²SCAN", "starting_structure": "a guess, made by putting other elements into another crystal's structure, and relaxing or resizing it with learned potentials"}, "ground_state": {"method": "r²SCAN", "program": "dft", "energy_above_hull_meV_per_atom": 0, "magnetic_order": "ferromagnetic"}, "notes_on_the_results": {"notes": ["By Löwdin's projections in the DFT code, Ir's d orbitals hold 8.07 electrons, and dxy + dx²−y² − (dxz + dyz)/2 − dz² is 0.00, with z along the axis of Vzz. These counts move charge from anions to cations, so they compare only between sites with like neighbours, and to about 0.03 electron. A positive imbalance makes Vzz more positive, but uneven p orbitals, which aren't counted, often outweigh it.", "The gradient at Ir is less sure than the known error says.", "At La1, La2 and Al, a coarser mesh of k-points may change the gradient by up to a quarter, or by 0.04 × 10²¹ V/m² where it is small.", "Where the asymmetry is near 1, Vzz's sign and axis say little.", "The remaining notes are on the crystal's structure and ground state.", "DFT often gives a metal weak moments that the real one lacks, so this one's may not be real."]}, "run_times": {"this_property": ["r²SCAN single point with electric field gradients (20 atoms, 8×8×8 k-mesh, spin-polarised): 2.1 min on 16 vCPUs (Intel Xeon).", "r²SCAN single point with electric field gradients on a coarser k-mesh as a check (20 atoms, 6×6×6 k-mesh, spin-polarised): 7.2 min on 4 vCPUs (Intel Xeon).", "r²SCAN single point (20 atoms, 6×6×6 k-mesh, spin-polarised): 45 s on 16 vCPUs (AMD EPYC).", "Together these used 74 vCPU-minutes."]}}